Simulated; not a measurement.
{"material": "amorphous SiO₂/largely crystalline HfO₂ with an oxide layer of 75% Ge and 25% Be", "family": "dipole layers between amorphous silica and largely crystalline hafnia", "design": {"dopant": "Ge", "codopant": "Be", "share": 25}, "added_cations_1e14_per_cm2": {"Be": 1.81, "Ge": 5.44}, "method": "Learned potentials made this structure. NEP89 quenched the two films, and PET-MAD relaxed them, and then, with every mass set to 25 u, melted the middle of the stack at 5000 K, held it at 3200 K for 4.5 ps, cooled it to 1400 K in 9 ps and then to 100 K, and relaxed it. r²SCAN at 500 eV (PAW, Γ point, dipole correction) then relaxed it for up to 12 steps, towards 0.12 eV/Å. Atoms tagged 0 stayed where the potentials put them, and those tagged 2 moved as one body. The undoped stacks' and crystalline oxides' values were calculated beforehand in the DFT code, with the same PAW files. A threshold shift is the vacuum step of a blank, which is the same stack with a layer of HfO₂, less this stack's.", "check_against_measurements": "This method missed its check: for six elements, differences between mean shifts were 0.32 V off, where 0.25 was allowed and predicting no change gives 0.44. That supports a large change's direction, and not its size. The other quantities are unchecked. No measured shift was compared for Be. No measured shift was compared for Ge.", "limits": "There is no silicon channel, gate metal or fixed charge, and the layer was put at the interface by hand. The potentials have no explicit long-range electrostatics. PET-MAD's energies favour large dipoles more than r²SCAN's do, so it probably exaggerates differences between layers. The slab's free faces can set its gap. The melt's height is fixed by an assumed volume for each oxide, which the added thickness mostly repeats.", "note": "This is one small glass. Its step scatters from glass to glass by 0.6 to 1.2 V, depending on the layer, so only the mean of many is a prediction. A state's shares are as the DFT code divides it among the atoms, and another division would give other shares.", "zero_of_the_shifts": "The blank only adds HfO₂ to HfO₂, which should shift nothing, yet its vacuum step lies 0.26 ± 0.05 V from that of the stack with no layer, for an unknown cause. So the zero of these shifts is unsure by about that much, and those from the blank were mostly more negative than the measured ones. This layer's mean shift is negative from the blank and positive from the stack with no layer, so the calculation doesn't show which way it moves a threshold.", "threshold_shift_of_all_cells_V": {"mean": -0.013, "standard_error": 0.083, "cells": 125, "mean_from_the_stack_with_no_layer": 0.26}, "r2SCAN": {"vacuum_step_hafnia_less_silica_eV": -1.378, "slab_gap_eV": 4.069, "highest_filled_state_shares": {"O": 0.94, "Si": 0.0, "Hf": 0.06, "Ge": 0.0, "Be": 0.0}, "lowest_empty_state_shares": {"O": 0.57, "Si": 0.06, "Hf": 0.08, "Ge": 0.28, "Be": 0.02}, "threshold_shift_V": 0.039, "largest_force_left_eV_per_angstrom": 0.086, "dopants": {"Be": {"effective_coordination_number": 2.44, "oxygen_bond_angstrom": 1.546, "share_of_its_oxygens_on_Si": 0.5, "share_of_its_oxygens_on_Hf": 0.33}, "Ge": {"effective_coordination_number": 4.28, "oxygen_bond_angstrom": 1.78, "share_of_its_oxygens_on_Si": 0.45, "share_of_its_oxygens_on_Hf": 0.5}}, "Si_O_Si_bridges": 40, "oxygens_on_one_Si": 16, "O_O_bonds": 0}, "structure_from_the_learned_potentials": {"cell_angstrom": [10.5, 10.5, 29.0], "elements": "O Si O O O O Si O O O Si O O O Si O O Si O Si O Si O O O Si O Si Si O Si Si O O O O Si O O O O O Si O O O O O Si Si Si Si O O O O O O O O Si O O Si Si Si O O Si O Si O Hf O O O Hf Hf Hf O O O Hf Hf O O O Hf Hf O O Hf O O O O Hf O O Hf Hf Hf O O O O O O Hf O Hf O O O O O Hf O Hf Hf O Hf O Hf O O O O O O Hf O Hf O O O O O Hf Hf O O O O O Ge Ge O Ge Be O O Ge O O O O O Be O O O O O Ge Ge", "tags": "1010111101100101101110101000101111011100001000010010101001000001011011002222222111221221121211111221122211222111212121212121212122112212121112111111111111111111111111", "positions_angstrom": [[8.548, 2.266, 13.241], [9.276, 6.598, 8.904], [0.958, 10.205, 9.957], [2.996, 5.014, 5.187], [7.312, 2.895, 11.044], [9.025, 9.248, 10.905], [9.501, 5.723, 11.621], [0.167, 0.094, 12.466], [1.563, 6.036, 6.918], [8.69, 6.324, 10.363], [9.514, 2.332, 14.561], [9.256, 2.443, 7.471], [2.486, 1.594, 8.911], [2.704, 0.524, 13.971], [8.118, 1.306, 7.36], [9.376, 1.272, 10.447], [1.556, 5.748, 13.996], [5.619, 5.34, 8.458], [3.1, 0.179, 11.316], [2.503, 0.224, 9.828], [8.464, 4.819, 12.424], [3.418, 9.474, 7.441], [3.742, 4.693, 12.167], [8.483, 7.932, 8.386], [4.131, 2.088, 12.639], [4.455, 5.193, 5.89], [5.246, 6.572, 5.527], [1.819, 4.564, 6.254], [3.786, 0.492, 12.732], [4.248, 5.209, 7.548], [2.993, 3.299, 12.576], [1.326, 4.042, 10.192], [3.841, 7.154, 10.877], [0.212, 4.853, 11.035], [0.328, 7.123, 8.85], [6.417, 3.911, 13.523], [10.171, 10.429, 10.954], [2.578, 5.024, 9.863], [0.644, 3.569, 8.759], [4.739, 2.2, 7.604], [10.146, 8.079, 6.476], [4.772, 8.794, 6.865], [7.474, 9.315, 11.416], [6.522, 4.073, 7.939], [7.016, 1.912, 6.326], [3.622, 9.763, 9.044], [6.17, 6.789, 7.986], [7.0, 0.356, 11.212], [5.922, 2.996, 6.848], [5.887, 7.631, 6.612], [7.754, 1.489, 10.341], [8.675, 8.676, 6.96], [2.274, 3.318, 14.063], [8.685, 10.321, 7.009], [1.926, 2.99, 11.332], [0.257, 4.085, 6.151], [2.465, 3.141, 6.776], [6.343, 8.413, 10.717], [2.119, 8.528, 7.294], [7.323, 1.287, 8.775], [10.026, 3.853, 7.605], [3.101, 0.407, 6.708], [5.366, 3.873, 5.588], [4.905, 3.925, 16.594], [0.922, 7.451, 7.357], [7.658, 3.436, 12.546], [0.585, 5.439, 16.533], [9.201, 5.213, 8.005], [3.828, 5.549, 10.772], [5.246, 5.2, 10.008], [3.167, 1.871, 7.456], [7.318, 8.254, 6.122], [9.748, 2.528, 22.283], [8.393, 9.532, 23.744], [3.143, 6.028, 23.754], [8.393, 6.028, 23.745], [9.761, 6.027, 22.277], [7.092, 4.276, 23.383], [9.761, 9.53, 22.275], [10.011, 3.883, 14.591], [7.945, 7.907, 17.282], [8.287, 0.863, 18.41], [1.846, 7.778, 23.384], [7.098, 7.779, 23.375], [7.772, 5.966, 15.138], [8.335, 0.792, 21.794], [5.943, 2.53, 23.812], [9.18, 6.331, 16.488], [0.98, 7.507, 19.806], [3.085, 4.271, 21.803], [5.613, 7.988, 15.26], [1.838, 0.78, 23.391], [5.72, 6.681, 13.111], [2.923, 0.769, 17.606], [9.774, 3.334, 19.756], [5.064, 5.356, 15.622], [1.468, 8.256, 16.76], [0.691, 2.528, 23.813], [5.614, 4.276, 21.999], [8.085, 4.426, 19.689], [5.402, 7.713, 19.645], [4.509, 6.029, 22.281], [0.365, 4.276, 22.001], [5.953, 6.034, 23.803], [9.658, 6.226, 20.214], [10.298, 7.496, 18.061], [3.097, 7.781, 21.799], [5.613, 0.782, 21.999], [4.496, 2.53, 22.29], [1.945, 2.978, 19.102], [3.319, 4.302, 19.638], [4.354, 6.102, 20.198], [5.954, 9.527, 23.805], [6.99, 9.126, 19.74], [5.624, 7.78, 21.987], [6.377, 3.387, 16.948], [7.092, 0.781, 23.382], [9.978, 9.071, 20.168], [4.508, 9.53, 22.283], [0.512, 4.106, 18.334], [3.134, 2.531, 23.772], [3.753, 0.799, 19.358], [8.336, 4.27, 21.795], [7.115, 1.521, 16.982], [0.702, 6.032, 23.808], [5.203, 7.785, 17.625], [3.142, 9.532, 23.755], [7.042, 2.8, 19.923], [0.365, 0.783, 22.0], [3.084, 0.792, 21.804], [8.543, 7.851, 19.428], [4.389, 9.498, 20.167], [1.84, 4.276, 23.39], [8.385, 2.53, 23.763], [10.367, 7.648, 15.349], [0.375, 7.779, 21.99], [5.595, 0.875, 18.599], [8.348, 7.781, 21.79], [7.134, 0.818, 19.926], [2.429, 1.607, 15.898], [2.109, 8.547, 18.641], [0.701, 9.526, 23.806], [4.115, 2.688, 15.909], [8.92, 4.886, 17.863], [7.042, 6.4, 19.628], [6.324, 5.488, 14.297], [0.633, 7.2, 13.806], [4.801, 9.762, 13.083], [6.465, 8.65, 16.696], [4.456, 6.997, 16.164], [3.0, 7.345, 16.108], [0.346, 1.382, 14.606], [1.12, 4.399, 15.093], [8.598, 1.956, 15.814], [1.564, 8.62, 13.479], [6.552, 10.27, 16.193], [4.282, 2.555, 20.211], [1.35, 10.023, 15.808], [4.964, 8.018, 10.516], [4.141, 4.54, 17.859], [1.62, 5.578, 19.31], [7.413, 8.946, 13.033], [1.315, 3.151, 16.507], [9.958, 6.947, 12.557], [1.032, 10.268, 13.98], [5.837, 8.402, 13.536]]}, "structure_after_r2SCAN": {"cell_angstrom": [10.5, 10.5, 29.0], "elements": "O Si O O O O Si O O O Si O O O Si O O Si O Si O Si O O O Si O Si Si O Si Si O O O O Si O O O O O Si O O O O O Si Si Si Si O O O O O O O O Si O O Si Si Si O O Si O Si O Hf O O O Hf Hf Hf O O O Hf Hf O O O Hf Hf O O Hf O O O O Hf O O Hf Hf Hf O O O O O O Hf O Hf O O O O O Hf O Hf Hf O Hf O Hf O O O O O O Hf O Hf O O O O O Hf Hf O O O O O Ge Ge O Ge Be O O Ge O O O O O Be O O O O O Ge Ge", "tags": "1010111101100101101110101000101111011100001000010010101001000001011011002222222111221221121211111221122211222111212121212121212122112212121112111111111111111111111111", "positions_angstrom": [[8.585, 2.351, 13.104], [9.276, 6.598, 8.904], [0.944, 10.203, 9.919], [2.996, 5.014, 5.187], [7.337, 2.999, 10.952], [8.989, 9.306, 10.803], [9.498, 5.78, 11.592], [0.109, 0.11, 12.424], [1.563, 6.036, 6.918], [8.652, 6.343, 10.342], [9.505, 2.414, 14.454], [9.256, 2.443, 7.471], [2.486, 1.594, 8.911], [2.699, 0.613, 13.897], [8.118, 1.306, 7.36], [9.394, 1.331, 10.398], [1.542, 5.82, 13.893], [5.619, 5.34, 8.458], [3.067, 0.222, 11.294], [2.487, 0.223, 9.809], [8.451, 4.92, 12.424], [3.418, 9.474, 7.441], [3.723, 4.763, 12.135], [8.483, 7.932, 8.386], [4.138, 2.161, 12.573], [4.455, 5.193, 5.89], [5.246, 6.572, 5.527], [1.819, 4.564, 6.254], [3.789, 0.569, 12.676], [4.248, 5.209, 7.548], [2.99, 3.363, 12.536], [1.314, 4.08, 10.178], [3.817, 7.204, 10.787], [0.18, 4.876, 11.003], [0.328, 7.123, 8.85], [6.404, 3.965, 13.438], [10.152, 10.464, 10.898], [2.558, 5.065, 9.832], [0.644, 3.569, 8.759], [4.739, 2.2, 7.604], [10.146, 8.079, 6.476], [4.772, 8.794, 6.865], [7.455, 9.394, 11.35], [6.522, 4.073, 7.939], [7.016, 1.912, 6.326], [3.622, 9.763, 9.044], [6.17, 6.789, 7.986], [7.024, 0.458, 11.236], [5.922, 2.996, 6.848], [5.887, 7.631, 6.612], [7.773, 1.558, 10.322], [8.675, 8.676, 6.96], [2.268, 3.402, 14.014], [8.685, 10.321, 7.009], [1.919, 3.032, 11.307], [0.257, 4.085, 6.151], [2.465, 3.141, 6.776], [6.285, 8.548, 10.64], [2.119, 8.528, 7.294], [7.323, 1.287, 8.775], [10.026, 3.853, 7.605], [3.101, 0.407, 6.708], [5.366, 3.873, 5.588], [4.864, 4.079, 16.464], [0.922, 7.451, 7.357], [7.662, 3.521, 12.468], [0.537, 5.597, 16.431], [9.201, 5.213, 8.005], [3.812, 5.598, 10.734], [5.235, 5.211, 10.002], [3.167, 1.871, 7.456], [7.318, 8.254, 6.122], [9.686, 2.858, 22.144], [8.331, 9.862, 23.605], [3.081, 6.358, 23.615], [8.331, 6.358, 23.606], [9.699, 6.357, 22.138], [7.03, 4.605, 23.244], [9.699, 9.859, 22.136], [9.994, 3.966, 14.521], [7.899, 8.123, 17.114], [8.188, 1.163, 18.25], [1.784, 8.108, 23.245], [7.036, 8.108, 23.236], [7.724, 6.087, 15.027], [8.273, 1.122, 21.654], [5.881, 2.86, 23.673], [9.124, 6.517, 16.361], [0.906, 7.75, 19.667], [3.023, 4.6, 21.664], [5.59, 8.076, 15.13], [1.776, 1.11, 23.252], [5.697, 6.741, 12.973], [2.82, 0.987, 17.537], [9.708, 3.589, 19.698], [5.004, 5.476, 15.463], [1.446, 8.333, 16.633], [0.629, 2.858, 23.674], [5.552, 4.606, 21.86], [8.019, 4.724, 19.57], [5.324, 8.026, 19.511], [4.447, 6.358, 22.142], [0.303, 4.606, 21.861], [5.891, 6.363, 23.664], [9.591, 6.518, 20.082], [10.242, 7.721, 17.918], [3.035, 8.11, 21.66], [5.551, 1.112, 21.86], [4.435, 2.86, 22.151], [1.911, 3.208, 19.04], [3.268, 4.606, 19.506], [4.281, 6.406, 20.052], [5.892, 9.857, 23.666], [6.927, 9.423, 19.553], [5.562, 8.11, 21.848], [6.366, 3.613, 16.803], [7.03, 1.111, 23.243], [9.924, 9.357, 20.006], [4.446, 9.86, 22.144], [0.459, 4.284, 18.255], [3.072, 2.861, 23.633], [3.676, 1.141, 19.26], [8.274, 4.599, 21.656], [6.996, 1.705, 16.806], [0.64, 6.362, 23.668], [5.148, 7.953, 17.494], [3.08, 9.861, 23.616], [6.983, 3.104, 19.826], [0.303, 1.112, 21.861], [3.022, 1.122, 21.665], [8.479, 8.146, 19.275], [4.331, 9.827, 20.033], [1.778, 4.605, 23.251], [8.323, 2.86, 23.624], [10.336, 7.768, 15.189], [0.314, 8.109, 21.851], [5.518, 1.206, 18.476], [8.286, 8.11, 21.651], [7.066, 1.13, 19.784], [2.385, 1.743, 15.797], [2.109, 8.677, 18.489], [0.639, 9.856, 23.667], [4.125, 2.784, 15.828], [8.872, 5.108, 17.755], [6.978, 6.703, 19.51], [6.301, 5.564, 14.174], [0.672, 7.302, 13.691], [4.819, 9.852, 13.004], [6.387, 8.818, 16.552], [4.427, 7.088, 16.023], [2.973, 7.425, 15.967], [0.346, 1.478, 14.522], [1.089, 4.511, 15.023], [8.517, 2.029, 15.644], [1.618, 8.714, 13.383], [6.376, 10.444, 16.071], [4.26, 2.898, 20.086], [1.345, 10.108, 15.722], [4.923, 8.095, 10.444], [4.084, 4.72, 17.707], [1.532, 5.804, 19.175], [7.416, 8.975, 12.948], [1.3, 3.299, 16.435], [10.004, 7.044, 12.438], [1.034, 10.344, 13.912], [5.821, 8.456, 13.41]]}, "run_times": ["melt and quench of 2 cells with the learned potential PET-MAD, 64 runs (166 atoms): 2,776 to 7,722 s each on 4 vCPUs (AMD EPYC, Intel Xeon).", "r²SCAN relaxation, 128 runs (166 atoms): 108 to 814 s each on 16 vCPUs (AMD EPYC, Intel Xeon).", "HSE06 single point, 4 runs (166 atoms): 473 to 689 s each on 16 vCPUs (AMD EPYC)."]}